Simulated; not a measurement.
{"material": "Pm-3n V₃Sb(110) on I4/mmm TiGa₃(101)", "family": "joints between two conductors", "design": {"substrate": "TiGa3", "film": "V3Sb", "fit": 1}, "method": "One abrupt interface between two stoichiometric slabs in vacuum, at 0 K, with the film strained to the substrate. Indices are on the axes of each space group's standard setting. Each crystal was relaxed beforehand in r²SCAN+rVV10 in VASP. The learned potential PET-MAD ranked its faces and endings, and with D3 chose the arrangement, and but for magnetic metals and some other magnets set the film's thinning and inner displacements and each slab's far face, which DFT holds as they are. r²SCAN+rVV10 in our DFT code (PAW, 480 eV, dipole correction) relaxed up to 6 Å on each side of the interface, and the same atoms of each slab alone, for up to three pairs of endings. The values are those of the pair with the highest work of separation less the cost of its two cuts, which is the potential's less what the bare slabs gain in DFT.", "check_against_measurements": {"summary": "The works were compared with published values for 30 pairs. The 6 pairs of solid elements, whose values rest on estimated surface energies, were 0.27 J/m² off (root mean square), but the 24 of a metal on a carbide, nitride or boride, mostly measured as liquid drops and then raised by 28% (the median by which the solid metals' calculated surface energies exceed their liquids' measured surface tensions), were 1.3 J/m² too high on average, and their differences hardly beat predicting none (1.15 against 1.26 J/m²). The work functions of 41 faces, nearly all of elements, were 0.31 eV off, and 0.11 eV too low on average. Works between other compounds, and the distance, are unchecked. About a fifth of the library was added after this comparison: most of its magnets, ordered alloys and semimetals, every crystal of over 24 atoms, and those with Pr, Nd or a noble gas.", "properties": {"work of separation": {"bar": "missed, with an error in a change of 1.18 J/m², against a bar of 0.45 and 1.44 for predicting no change", "least_change_taken_as_resolved": "1.45 J/m²"}, "contact potential": {"bar": "missed, with an error in a change of 0.41 eV, against a bar of 0.30 and 0.82 for predicting no change", "least_change_taken_as_resolved": "0.45 eV"}}}, "warnings": ["Nothing tests how far the two crystals would react in time, or whether this interface could be grown. Other faces, endings or oxygen contents can give very different values."], "caution": "Some of these results are doubtful; see the notes after them.", "substrate": {"formula": "TiGa3", "space_group": "I4/mmm", "lattice_lengths_A": [3.751, 3.751, 8.709], "face": "(101)", "cells_in_the_ending": 1, "outer_planes_before_relaxing": "Ga, Ti at 0.9 Å, Ga at 1.7 Å, Ga at 2.6 Å", "on_the_relaxed_bare_face": "each element's outermost atom lies at a depth of 0.0 Å for Ga and 0.9 Å for Ti", "bare_work_function_eV": 4.49}, "film": {"formula": "V3Sb", "space_group": "Pm-3n", "lattice_lengths_A": [4.899, 4.899, 4.899], "face": "(110)", "cells_in_the_ending": 1, "outer_planes_before_relaxing": "V₂, V₂ at 0.9 Å, V₂ at 1.7 Å, Sb₂ at 2.6 Å", "on_the_relaxed_bare_face": "each element's outermost atom lies at a depth of 0.0 Å for V and 2.5 Å for Sb", "note": "The lattice lengths are the unstrained crystal's, and the bare levels the strained film's.", "bare_work_function_eV": 3.78}, "fit": "2 cells of V₃Sb(110) on 4 of TiGa₃(101), with [001] along [11-1], in 71.1 Å² and 128 atoms; the film is strained by +4.7% and +0.1% in the plane and −1.2% along its normal", "values": {"work_of_separation_J_per_m2": 4.66, "shortest_distance_across_A": 2.45, "contact_potential_eV": -0.71}, "standard_errors": {}, "definitions": {"work_of_separation_J_per_m2": "The energy to part the interface into two relaxed slabs, with the film still strained.", "shortest_distance_across_A": "The shortest distance between an atom of the substrate and one of the film.", "contact_potential_eV": "The film's work function less the substrate's, on the bare faces that join."}, "search": ["the learned potential PET-MAD, with D3's dispersion, relaxed 64 placings of 6 pairs of endings, and has a work of separation of 4.96 J/m² for this one", "TiGa₃ ends, before relaxing and in one cell of its face, in Ga, Ti at 0.9 Å, Ga at 1.7 Å, Ga at 2.6 Å", "V₃Sb ends, before relaxing and in one cell of its face, in V₂, V₂ at 0.9 Å, V₂ at 1.7 Å, Sb₂ at 2.6 Å"], "other_endings": ["in the same DFT with TiGa₃ ending in Ga, Ga at 0.9 Å, Ti at 1.7 Å, Ga at 2.6 Å, which ranks 0.30 J/m² behind: contact potential −0.63 eV and work of separation 4.37 J/m², with a bare work function of 4.41 eV for TiGa₃ and V–Ga nearest across (its joined cell's furthest atom, of Ga, moved 1.34 Å; less sure, for a rearranged joined cell)", "in the same DFT with V₃Sb ending in Sb, V₂ at 0.9 Å, V₂ at 1.7 Å, V₂ at 2.6 Å (the cut goes through a plane of Sb₂, and leaves it partly filled, with Sb), which ranks 1.36 J/m² behind: contact potential −0.06 eV and work of separation 3.34 J/m², with a bare work function of 4.43 eV for V₃Sb and V–Ga nearest across (its joined cell's furthest atom, of Ga, moved 2.01 Å; less sure, for a rearranged joined cell)"], "bonding": "shortest distance across 2.45 Å (V–Ti, the film's atom first); contacts within 1.17 times their covalent radii and 0.7 Å of both atoms' shortest: V–Ti 12.7 per nm² at 2.45–3.01 Å, V–Ga 33.7 per nm² at 2.46–3.15 Å", "structure": {"cell_A": [[-1.875, 4.741, 0.0], [-13.128, -4.741, 0.0], [0.0, 0.0, 40.32]], "symbols": "Ga Ga Ti Ga Ga Ga Ti Ga Ga Ga Ti Ga Ga Ga Ti Ga Ga Ga Ti Ga Ga Ga Ti Ga Ga Ga Ti Ga Ga Ga Ti Ga Ga Ga Ti Ga Ga Ga Ti Ga Ga Ga Ti Ga Ga Ga Ti Ga Ga Ga Ti Ga Ga Ga Ti Ga Ga Ga Ti Ga Ga Ga Ti Ga Sb Sb V V V V V V Sb Sb V V V V V V Sb Sb V V V V V V Sb Sb V V V V V V Sb Sb V V V V V V Sb Sb V V V V V V Sb Sb V V V V V V Sb Sb V V V V V V", "substrate_atoms": 64, "positions_from_the_learned_potential_A": [[-7.5, -1.06, 6.94], [-7.5, 2.08, 7.59], [-9.38, 0.25, 8.48], [-7.5, -1.75, 9.45], [-7.5, 1.0, 10.23], [-5.63, -0.97, 11.1], [-9.38, 1.77, 11.95], [-7.5, -0.23, 12.82], [-7.5, 2.52, 13.68], [-9.33, 0.54, 14.53], [-7.48, -1.46, 15.44], [-7.46, 1.27, 16.34], [-5.61, -0.71, 17.27], [-9.39, 2.02, 18.0], [-11.37, 0.04, 18.96], [-5.44, -1.48, 19.84], [-3.75, -1.06, 6.94], [-3.75, 2.08, 7.59], [-5.63, 0.25, 8.48], [-5.63, 2.99, 9.45], [-3.75, 1.0, 10.23], [-3.75, 3.77, 11.1], [-5.63, 1.77, 11.95], [-3.75, -0.23, 12.82], [-3.75, 2.52, 13.68], [-5.62, 0.53, 14.57], [-5.66, 3.26, 15.44], [-3.7, 1.14, 16.31], [-3.77, 3.54, 17.26], [-5.65, 1.96, 18.29], [-7.76, 0.01, 18.95], [-3.23, 2.97, 19.93], [-1.87, 3.68, 6.94], [-13.13, -2.67, 7.59], [-1.88, 0.25, 8.48], [-1.88, 2.99, 9.45], [-13.13, -3.75, 10.23], [-13.13, -0.97, 11.1], [-1.88, 1.77, 11.95], [-1.88, 4.52, 12.82], [-13.13, -2.23, 13.68], [-1.92, 0.48, 14.52], [-1.89, 3.25, 15.39], [-13.21, -3.5, 16.12], [-13.07, -0.85, 17.1], [-1.67, 2.06, 18.09], [-3.48, 0.1, 18.95], [-11.86, -3.01, 20.05], [-11.25, -1.06, 6.94], [-9.38, -2.67, 7.59], [-13.13, 0.25, 8.48], [-11.25, -1.75, 9.45], [-11.25, 1.0, 10.23], [-9.38, -0.97, 11.1], [-11.25, -2.97, 11.95], [-11.25, -0.23, 12.82], [-9.38, -2.23, 13.68], [-13.12, 0.51, 14.52], [-11.24, -1.46, 15.31], [-11.2, 1.28, 16.19], [-9.45, -0.67, 17.07], [-11.28, -2.79, 17.64], [-13.12, -4.69, 18.52], [-9.59, -1.97, 19.42], [-9.46, 0.41, 33.37], [-5.25, -0.8, 33.38], [-2.75, 0.11, 32.52], [-5.4, 1.86, 32.52], [-8.3, 2.17, 31.59], [-7.36, -0.2, 31.64], [-4.39, -0.46, 30.83], [-3.77, 2.44, 30.83], [-6.19, 1.58, 29.96], [-8.53, -1.97, 29.96], [-6.07, -1.1, 29.16], [-8.65, 0.71, 29.16], [-5.01, 3.36, 28.25], [-4.07, 0.99, 28.3], [-7.72, -1.66, 27.39], [-6.99, 1.27, 27.39], [-9.47, 0.4, 26.56], [-5.25, -0.79, 26.56], [-2.77, 0.09, 25.77], [-5.37, 1.9, 25.8], [-8.28, 2.15, 24.88], [-7.37, -0.25, 24.92], [-4.43, -0.52, 23.99], [-3.73, 2.5, 23.99], [-6.18, 1.54, 23.27], [-8.47, -2.04, 23.17], [-6.04, -1.18, 22.29], [-8.53, 0.58, 22.26], [-5.17, 3.44, 21.57], [-4.07, 1.1, 21.57], [-7.56, -2.69, 20.63], [-6.35, 0.96, 20.7], [-2.9, 2.78, 33.37], [-11.81, -3.17, 33.38], [-9.31, -2.26, 32.52], [-11.96, -0.51, 32.52], [-14.86, -0.2, 31.59], [-13.92, -2.57, 31.64], [-10.95, -2.83, 30.83], [-10.33, 0.07, 30.83], [-12.75, -0.79, 29.96], [-1.97, 0.4, 29.96], [-12.63, -3.47, 29.16], [-2.08, 3.08, 29.16], [-11.58, 0.99, 28.25], [-10.64, -1.38, 28.3], [-1.16, 0.71, 27.39], [-13.55, -1.1, 27.39], [-2.9, 2.77, 26.56], [-11.81, -3.16, 26.56], [-9.34, -2.28, 25.75], [-11.94, -0.48, 25.74], [-14.87, -0.17, 24.85], [-13.92, -2.54, 24.9], [-11.02, -2.82, 23.97], [-10.26, 0.03, 23.97], [-12.79, -0.78, 23.15], [-1.98, 0.44, 23.2], [-12.68, -3.46, 22.33], [-2.12, 3.14, 22.27], [-11.65, 1.04, 21.5], [-10.58, -1.15, 21.57], [-1.45, 0.92, 20.55], [-13.59, -1.03, 20.51]], "relaxed_positions_A": [[-7.5, -1.06, 6.94], [-7.5, 2.08, 7.59], [-9.38, 0.25, 8.48], [-7.5, -1.75, 9.45], [-7.5, 1.0, 10.23], [-5.63, -0.97, 11.1], [-9.38, 1.77, 11.95], [-7.5, -0.23, 12.82], [-7.5, 2.52, 13.68], [-9.33, 0.55, 14.52], [-7.49, -1.46, 15.45], [-7.46, 1.28, 16.34], [-5.6, -0.71, 17.27], [-9.37, 2.05, 18.02], [-11.36, 0.05, 18.99], [-5.41, -1.48, 19.87], [-3.75, -1.06, 6.94], [-3.75, 2.08, 7.59], [-5.63, 0.25, 8.48], [-5.63, 2.99, 9.45], [-3.75, 1.0, 10.23], [-3.75, 3.77, 11.1], [-5.63, 1.77, 11.95], [-3.75, -0.23, 12.82], [-3.75, 2.52, 13.68], [-5.61, 0.54, 14.59], [-5.65, 3.25, 15.43], [-3.7, 1.18, 16.35], [-3.77, 3.68, 17.2], [-5.63, 1.98, 18.28], [-7.74, 0.02, 18.95], [-3.19, 2.95, 19.98], [-1.87, 3.68, 6.94], [-13.13, -2.67, 7.59], [-1.88, 0.25, 8.48], [-1.88, 2.99, 9.45], [-13.13, -3.75, 10.23], [-13.13, -0.97, 11.1], [-1.88, 1.77, 11.95], [-1.88, 4.52, 12.82], [-13.13, -2.23, 13.68], [-1.92, 0.51, 14.53], [-1.88, 3.26, 15.4], [-13.21, -3.52, 16.14], [-13.07, -0.87, 17.15], [-1.68, 2.05, 18.12], [-3.49, 0.11, 18.97], [-11.84, -3.07, 20.1], [-11.25, -1.06, 6.94], [-9.38, -2.67, 7.59], [-13.13, 0.25, 8.48], [-11.25, -1.75, 9.45], [-11.25, 1.0, 10.23], [-9.38, -0.97, 11.1], [-11.25, -2.97, 11.95], [-11.25, -0.23, 12.82], [-9.38, -2.23, 13.68], [-13.11, 0.52, 14.53], [-11.25, -1.46, 15.33], [-11.2, 1.28, 16.21], [-9.45, -0.67, 17.09], [-11.27, -2.79, 17.68], [-13.11, -4.7, 18.55], [-9.59, -1.96, 19.45], [-9.47, 0.4, 33.42], [-5.25, -0.81, 33.43], [-2.75, 0.11, 32.57], [-5.4, 1.86, 32.57], [-8.3, 2.17, 31.64], [-7.36, -0.2, 31.69], [-4.39, -0.46, 30.88], [-3.77, 2.43, 30.88], [-6.19, 1.58, 30.0], [-8.53, -1.98, 30.01], [-6.07, -1.11, 29.21], [-8.65, 0.7, 29.21], [-5.02, 3.36, 28.3], [-4.08, 0.99, 28.34], [-7.73, -1.67, 27.44], [-6.99, 1.27, 27.44], [-9.47, 0.39, 26.61], [-5.25, -0.79, 26.61], [-2.79, 0.08, 25.82], [-5.36, 1.91, 25.83], [-8.28, 2.14, 24.91], [-7.37, -0.26, 24.95], [-4.41, -0.54, 24.02], [-3.74, 2.5, 24.03], [-6.18, 1.51, 23.31], [-8.48, -2.04, 23.21], [-6.05, -1.22, 22.33], [-8.52, 0.59, 22.28], [-5.13, 3.43, 21.62], [-4.07, 1.07, 21.6], [-7.55, -2.63, 20.66], [-6.3, 0.94, 20.7], [-2.9, 2.78, 33.42], [-11.82, -3.18, 33.43], [-9.32, -2.26, 32.57], [-11.97, -0.51, 32.57], [-14.86, -0.2, 31.64], [-13.92, -2.57, 31.69], [-10.95, -2.83, 30.88], [-10.34, 0.06, 30.88], [-12.75, -0.79, 30.0], [-1.97, 0.39, 30.01], [-12.64, -3.48, 29.21], [-2.09, 3.07, 29.21], [-11.58, 0.99, 28.3], [-10.64, -1.38, 28.34], [-1.16, 0.7, 27.44], [-13.56, -1.1, 27.44], [-2.91, 2.76, 26.61], [-11.81, -3.17, 26.61], [-9.35, -2.29, 25.79], [-11.93, -0.48, 25.78], [-14.87, -0.18, 24.89], [-13.92, -2.53, 24.94], [-11.02, -2.83, 24.02], [-10.26, 0.03, 24.01], [-12.79, -0.78, 23.19], [-1.98, 0.45, 23.25], [-12.69, -3.47, 22.38], [-2.13, 3.17, 22.34], [-11.62, 1.01, 21.54], [-10.61, -1.2, 21.6], [-1.46, 0.84, 20.6], [-13.6, -1.08, 20.53]], "largest_force_eV_per_A": 0.057}, "notes_on_the_results": {"warnings": ["The joined cell has rearranged, moving an atom of Ga in TiGa₃ by 1.7 Å, and another search could end elsewhere."]}, "run_times": ["structure search with the learned potential PET-MAD and D3 (128 atoms): 419 s on 16 vCPUs (AMD EPYC).", "r²SCAN+rVV10 relaxation of a slab in our DFT code, 7 runs (64 to 128 atoms): 75 to 760 s each on 16 vCPUs (AMD EPYC, Intel Xeon).", "r²SCAN+rVV10 single point of a slab in our DFT code, 7 runs (64 to 128 atoms): 36 to 324 s each on 16 vCPUs (AMD EPYC, Intel Xeon)."]}